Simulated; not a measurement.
{"formula": "RbInPo2", "space_group": "I4/mcm", "property": "Bader charges", "method": {"name": "r²SCAN+rVV10, with Bader's analysis of the density", "program": "our DFT code", "known_error": "In our tests on over 100 crystals, our DFT code's and VASP's mean charges of an element differed by 0.01 e in the median, and by about 0.3 e at most, in perchlorates, where our DFT code's match a calculation with all the electrons."}, "notes": ["A Bader charge is not an oxidation state: in a salt it's usually smaller, and in an alloy it also counts how the atoms share the space.", "Our own script averages the atoms' charges, and gives any maximum of the density on a bond between two like atoms of a non-metal or metalloid to those atoms.", "The values leave out spin–orbit coupling.", "The remaining notes are on the crystal's structure and ground state.", "Nearly all the compounds of Po from which the hull is built are copies of like elements' compounds, so a missing competing phase is likelier than usual.", "Without spin–orbit coupling, the gap in r²SCAN+rVV10 of a compound of Pb, Bi or Po can be far wider than the real one, as it is in PbTe and Bi₂Te₃.", "With spin–orbit coupling a gap in r²SCAN+rVV10 is usually too narrow, so it needn't be nearer the real one than the gap without."], "structure": {"cell": {"a": 9.002, "c": 7.53}, "sites": [["Rb", "4a", 0, 0, 0.25], ["In", "4b", 0, 0.5, 0.25], ["Po", "8h", 0.1756, 0.6756, 0]], "relaxed_in": "r²SCAN+rVV10", "starting_structure": "a guess, made by putting other elements into another crystal's structure, with its cell estimated from like compounds, by learned potentials and a fit to DFT's volumes"}, "values": {"mean_charges_e": {"Rb": 0.76, "In": 0.66, "Po": -0.71}, "mean_basin_volumes_Å3": {"Rb": 28.1, "In": 25.3, "Po": 49.6}}, "ground_state": {"method": "r²SCAN+rVV10", "program": "our DFT code", "energy_above_hull_meV_per_atom": 0, "magnetic_order": "none"}, "notes_on_the_results": {"notes": ["The remaining notes are on the crystal's structure and ground state.", "An estimate puts this formula's other structure higher. It rests on a stored DFT result in our DFT code's r²SCAN, shifted by a fit to the scale of our DFT code's r²SCAN+rVV10. Only the shift depends on a structure that a learned potential relaxed."]}, "run_times": {"this_property": ["Our DFT code, r²SCAN+rVV10 single point with Bader charges (8 atoms, 5×5×5 k-mesh): 33 s on 4 vCPUs (Intel Xeon)."]}}